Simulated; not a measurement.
{"formula": "Ti3SiC2", "space_group": "P6_3/mmc", "property": "the elastic constants, and the bulk, shear and Young's moduli", "method": {"name": "small strains, starting from the crystal as relaxed in PBE", "program": "our DFT code", "run_in": "PBE", "as_run": ["Our DFT code strained the relaxed crystal, in PBE."], "in_general": "The cell is strained slightly along each independent direction, its atoms are relaxed, and the elastic constants are read from the stresses, in the ground state's own method and magnetic order. The moduli are Hill's means for a dense polycrystal at 0 K. They say how a perfect crystal gives at first, and nothing of when it yields or breaks. Our DFT code, VASP or ABINIT gives the forces and stresses, and our own scripts fit the constants to them. Outside our DFT code they also relax the atoms, and they correct VASP's stress for its cutoff."}, "notes": ["Our DFT code strained the relaxed crystal, in PBE."], "values": {"bulk_modulus_in_GPa": 184, "shear_modulus_in_GPa": 140, "Young's_modulus_in_GPa": 334}, "structure": {"cell": {"a": 3.073, "c": 17.724}, "sites": [["Ti", "2a", 0, 0, 0], ["Ti", "4f", "1/3", "2/3", 0.1347], ["Si", "2b", 0, 0, 0.25], ["C", "4f", "1/3", "2/3", 0.5723]], "relaxed_in": "PBE", "starting_structure": "a measured one from the Crystallography Open Database"}, "notes_on_the_results": {"notes": ["Elastic constants in GPa (atoms relaxed under strains of about 2%, x along a and y in the plane of a and b): C₁₁ = 364, C₁₂ = 89.6, C₁₃ = 101, C₃₃ = 350, C₄₄ = 150.", "A polycrystal, by Hill's mean: bulk modulus 184 GPa, shear modulus 140 GPa, Young's modulus 334 GPa, Poisson's ratio 0.20."]}, "run_times": {"this_calculation": ["Our DFT code, PBE relaxation in a fixed cell for the elastic constants, 4 runs (12 atoms, 1,936 k-points): from 10 s (4 steps) to 2.0 min (5 steps) on 16 vCPUs, summing to 3.9 min."]}}